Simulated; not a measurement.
{"formula": "K2SmBiSe4", "space_group": "P2/m", "property": "band gap", "method": {"name": "HSE06, without phonons or spin–orbit coupling, but for the values that name the coupling", "program": "Our DFT code (and our DFT code for the ground state's spin–orbit coupling)", "known_error": "In our tests on 56 compounds of Tl, Pb or Bi, HSE06 without spin–orbit coupling missed the measured gap by 0.5 eV on average, and was usually too wide."}, "notes": ["Real 4f levels can lie within the gap, and absorb light below it.", "In our tests on 16 gaps under 4 eV, HSE06 with the coupling was 0.2 eV narrower than measured on average, and it can be 1 eV narrower in an ionic crystal.", "Coordinates of k are in the reciprocal axes of the conventional cell.", "The remaining notes are on the crystal's structure and ground state.", "Sm is calculated as trivalent, with its 4f electrons held in the core, so their moment and levels are left out. Its PAW file is pslibrary's, regenerated with an added f projector that was set by agreement with VASP.", "Sm's empty 4f level may really lie below the conduction band, and narrow the gap."], "structure": {"cell": {"a": 7.398, "b": 4.255, "c": 7.961, "beta": 107.9}, "sites": [["K", "1a", 0, 0, 0], ["K", "1e", 0.5, 0.5, 0], ["Sm", "1f", 0, 0.5, 0.5], ["Bi", "1g", 0.5, 0, 0.5], ["Se", "2m", 0.2354, 0, 0.7125], ["Se", "2n", 0.2595, 0.5, 0.2855]], "relaxed_in": "r²SCAN+rVV10", "starting_structure": "a calculated one from the Alexandria database"}, "values": {"band_gap_eV": 2.51, "gap_type": "indirect", "valence_top_at": "zone-boundary point k = (0, 0.5, 0)", "conduction_bottom_at": "zone-boundary point k = (0, 0, 0.5)", "least_direct_gap_eV": 2.56, "least_direct_gap_at": "zone-boundary point k = (0.5, 0, 0)", "band_gap_with_spin_orbit_eV": 2.0, "least_direct_gap_with_spin_orbit_eV": 2.04}, "ground_state": {"method": "r²SCAN+rVV10", "program": "Our DFT code, and our DFT code for spin–orbit coupling", "energy_above_hull_meV_per_atom": 0, "band_gap_eV": 2.23, "band_gap_with_spin_orbit_eV": 1.72, "magnetic_order_without_4f_moments": "none"}, "notes_on_the_results": {"notes": ["The gap with spin–orbit coupling is HSE06's, less the 0.51 eV that the coupling takes from the gap in r²SCAN+rVV10 on this structure. That is only an estimate. The least direct gap with it is estimated in the same way. HSE06 itself wasn't run with the coupling, which the build that ran it can't add with 4f electrons in the core.", "The remaining notes are on the crystal's structure and ground state.", "The earlier builds can't add it with PAW files that hold 4f electrons in the core. The two runs' gaps are 1.72 eV with the coupling and 2.23 eV without it, and the gap that is given adds that change to the ground state's own."]}, "run_times": {"this_property": ["Our DFT code, HSE06 single point with band energies (8 atoms, 48 k-points, bands at 5 k-points): 88 s on 16 vCPUs (Intel Xeon)."]}}